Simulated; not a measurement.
{"formula": "Sr2VN3", "space_group": "C2/c", "property": "point defect", "of": {"defect": "Li on Sr's site", "site": ["Sr", "8f", 0.2464, 0.1973, 0.8539]}, "method": {"name": "r²SCAN supercell at one k-point, searched from several starting structures in PBEsol, corrected for its size, and set against HSE06's band edges", "program": "VASP 6.6.1, with our DFT code for the band edges and the permittivity, and pydefect 0.10.1 for the correction", "known_error": "Twenty-four acceptors' levels were 0.26 eV from measured ones on average, and mostly too deep; formation energies were 0.5 eV off for Schottky and Frenkel pairs, nearly all in halides, and a like calculation of neutral oxygen vacancies was 0.8 eV off."}, "notes": ["Charges from +1 to −1 were calculated, in a supercell of 72 atoms whose images lie 10.2 Å apart. There, at one mean-value k-point, away from Γ, VASP relaxed nine defect structures with PBEsol, and then, with r²SCAN, the best at each charge that the defect held. A relaxation stops, often at its first step in the second functional, once it is predicted to gain under 4 meV more in the first or 8 meV in the second, and that gain is counted. One that runs out of steps may have up to 50 meV left. The size correction (after Kumagai and Oba) uses a static permittivity of 15 to 25 by axis. Of two sites it is on the one that is lowest at a charge of −1, by 0.22 eV in PBEsol. Its other charges were started only there, and on another site its levels may differ.", "Only the nearest neighbours are listed, so longer bonds may be left out.", "The remaining notes are on the crystal's structure and ground state.", "The gap in r²SCAN is typically 20 to 30% too narrow, by our tests."], "caution": "Some of these results are doubtful; see the notes after them.", "values": {"stable_charges": null, "transition_levels": null, "formation_energy_with_fermi_level_at_valence_band_top_eV": null, "formation_energy_with_fermi_level_in_mid_gap_eV": null}, "structure": {"cell": {"a": 5.703, "b": 10.987, "c": 12.296, "beta": 90.75}, "sites": [["Sr", "8f", 0.2456, 0.1109, 0.4228], ["Sr", "8f", 0.2464, 0.1973, 0.8539], ["V", "8f", 0.2449, 0.4978, 0.3359], ["N", "4e", 0, 0.0237, 0.25], ["N", "4e", 0, 0.5516, 0.25], ["N", "8f", 0.2239, 0.3399, 0.3666], ["N", "8f", 0.2394, 0.0894, 0.0467]], "relaxed_in": "r²SCAN", "starting_structure": "a calculated one from the Materials Project"}, "ground_state": {"method": "r²SCAN", "program": "our DFT code", "energy_above_hull_meV_per_atom": 0, "magnetic_order": "none"}, "notes_on_the_results": {"notes": ["The band edges are HSE06's, by our DFT code, 2.5 eV apart. Aligned by the mean electrostatic potential, HSE06's valence-band top lies 0.40 eV below r²SCAN's, and its conduction-band bottom 0.28 eV above r²SCAN's, whose gap is 1.85 eV with the supercell's settings. Unless it is said below, a deep level stays put while those edges move, so its depth changes by that edge's shift.", "The defect's levels aren't settled, since at a charge of +1 the whole cell rearranged. Started from the same rearrangement, the perfect supercell gains nothing that matters in PBEsol, so the rearrangement is the defect's own, and reaches too far for this cell.", "The study goes on without counting those runs of the defect, so none of the numbers below is settled. That leaves no calculated state at a charge of +1, though one there may be stable. It may lie far lower, so any formation energy below may be far too high, and any charge beyond those that were calculated is a guess. As the Fermi level rises through the gap, the defect's charge goes from 0 to −1. (0/−1) lies 0.37 eV above the valence-band top and 2.16 eV below the conduction-band bottom: its hole traps itself on and around one N (one with 4 Sr and 1 V neighbours). That comes from the closed shell's own orbital, counted from the band edge, which avoids the self-interaction that spreads such a carrier. This level moves with that edge, so HSE06's shift is no part of its depth. In our tests a carrier that spreads this far over its neighbours came out 0.2 to 0.3 eV too deep in a cell of the usual size.", "At a charge of −1, it has 3 N at 2.10 to 2.50 Å, where Sr had 6 N at 2.64 to 3.07 Å and 1 V at 3.17 Å (of which 1 V is now 3.65 Å away and 3 N are now 3.51 to 3.83 Å away), and lies 0.9 Å off the site. At a charge of 0 the defect has the trapped hole. 25% of its orbital is on one N, with 48% in all on three more N, up to 4.6 Å away. The first N's bond to V, of 1.77 Å, hardly changes, and its 4 bonds to Sr, of 2.54 to 2.88 Å, lengthen by between 0.01 and 0.16 Å.", "Formation energy, not settled: 1.40 eV with the Fermi level in mid-gap (2.29 eV at the valence-band top and 0.13 eV at the conduction-band bottom), under the conditions of growth that favour the defect most, with chemical potentials, counted from the elements at 0 K, of −0.79 eV for Li and −1.68 eV for Sr, in equilibrium with N₂ gas at 1000 K and 1 bar, solid VN from the Materials Project and solid Li₄VN₃ (structure by analogy).", "At a charge of 0 the defect can capture an electron from the conduction-band bottom, which frees 2.16 eV. Its luminescence isn't settled, since its levels aren't, so these numbers are only for information. The atoms then move, by 2.0 amu^½ Å in mass-weighted distance, and give 0.36 eV to phonons, so the emission peaks at 1.80 eV. Of that relaxation, 0.18 eV is the correction for the cell's size, mostly for the ions' polarisation beyond it. The motion and its forces are only those within the cell. By the forces that set off that motion, the phonons' mean energy is 62 meV, and so the Huang–Rhys factor is 5.8. That makes the band 0.35 eV wide at half its height in the cold, and 0.38 eV at 300 K. The two states' parabolas cross 2.3 eV up, which is the classical barrier to capture without light. Any error in HSE06's gap passes into these energies.", "At a charge of +1 at least one starting structure didn't settle, or rearranged the whole cell, and is left out.", "These further numbers aren't settled. A state at a charge of +1 isn't counted, since the whole cell rearranged. If it is counted, then by r²SCAN's own states, at +1 and −1, without the trapped one, the uncounted state at a charge of +1 misses being stable by 0.94 eV."]}, "run_times": {"this_property": ["Our DFT code, r²SCAN single point (24 atoms, 30 k-points): 16 s on 4 vCPUs (AMD EPYC).", "Our DFT code, HSE06 single point with band energies (24 atoms, 30 k-points, bands at 5 k-points): 4.6 min on 16 vCPUs (AMD EPYC).", "Our DFT code, r²SCAN single point with band energies (24 atoms, 75 k-points, bands at 4 k-points): 12 s on 16 vCPUs (AMD EPYC).", "Our DFT code, r²SCAN DFPT Γ-point phonons, permittivity and Born charges with their ground state (24 atoms, 48 k-points, further k-points of its own for the field's response): 99 s on 16 vCPUs (AMD EPYC).", "pydefect, finite-size charge corrections, 17 runs: 2 to 4 s each on 4 vCPUs, summing to 40 s.", "Its runs, timed or not, include those on the perfect crystal, and any on an element, but not those behind its hull of competing phases."]}}